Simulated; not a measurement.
{"formula": "CrRh4AuGa2", "space_group": "P4/mmm", "property": "relaxed structure and formation energy", "method": {"name": "r²SCAN", "program": "dft", "known_error": "On magnetic metals in our tests, it missed measured formation enthalpies by 0.08 eV per atom and volumes by 2% on average. Its competing phases and elements may have used any of our builds. Put on one zero, their energies agreed within 0.13 meV per atom in nine of ten, but about one magnetic run in fifty ended in another state."}, "notes": ["A learned potential took the relaxation's first steps, and DFT finished it. No distortion of lower symmetry was looked for, except any that an order of spins or orbitals brings, so the crystal may be unstable against one.", "The values with spin–orbit coupling rest on a further run, with no atom moved and the spins started along c. All the others leave it out.", "The hull is built from a list of measured and predicted phases of these elements, in the same method. Most of those were relaxed by a learned potential and then loosely by DFT, which in a few left the potential's cell as it was.", "In our tests the cohesive energies of 22 transition metals missed by 0.4 eV per atom on average, and a compound carries its elements' errors in proportion.", "The states at the Fermi level are averaged over about 0.1 eV.", "A label such as Ga1 counts that element's sites, in the structure's order.", "Our list of phases has no other structure of this formula, so none was compared.", "r²SCAN puts the magnetic metals Cr, Fe and Co too low in energy beside many of their compounds, so one that has been made can seem unstable, most of all where that element is among its competing phases. In our tests, the formation energies of CoSb, Co₂P, Zr₂Co, HfCo₂, FeGe, FeSi and Cr₃Si lay about 0.1 to 0.2 eV per atom above measured ones, but those of Pt's alloys with Cr or Fe (CrPt₃, FePt, FePt₃ and Fe₃Pt) lay about as far below.", "r²SCAN can give a metal moments that are too large, or that the real one lacks, and can choose the wrong order."], "structure": {"cell": {"a": 4.027, "c": 6.957}, "sites": [["Cr", "1a", 0, 0, 0], ["Rh", "4i", 0, 0.5, 0.2314], ["Au", "1d", 0.5, 0.5, 0.5], ["Ga", "1b", 0, 0, 0.5], ["Ga", "1c", 0.5, 0.5, 0]], "relaxed_in": "r²SCAN", "before_relaxation": {"source": "a calculated one from the Open Quantum Materials Database", "space_group": "P4/mmm", "cell": {"a": 4.053, "c": 7.041}, "sites": [["Cr", "1a", 0, 0, 0], ["Rh", "4i", 0, 0.5, 0.229], ["Au", "1d", 0.5, 0.5, 0.5], ["Ga", "1b", 0, 0, 0.5], ["Ga", "1c", 0.5, 0.5, 0]]}}, "values": {"formation_energy_eV_per_atom": -0.391, "energy_above_hull_meV_per_atom": 57, "cohesive_energy_eV_per_atom": 4.68, "band_gap_eV": 0.0, "states_at_fermi_level_per_eV_per_atom": 0.36, "unenhanced_sommerfeld_coefficient_mJ_per_K2_per_mol_of_atoms": 0.85, "density_g_per_cm3": 11.78, "volume_Å3_per_atom": 14.1, "magnetic_order": "antiferromagnetic", "kind_of_order_is_decided_in_this_method": true, "net_moment_μB_per_formula_unit": 0.0, "formation_energy_with_spin_orbit_eV_per_atom": -0.395, "band_gap_with_spin_orbit_eV": 0.0, "states_at_fermi_level_with_spin_orbit_per_eV_per_atom": 0.37, "dimensions_of_bonding": 3, "is_polar": false, "nearest_neighbours_Å": {"Cr–Rh": 2.58, "Rh–Ga": 2.58, "Rh–Au": 2.75}, "neighbours": {"Cr": "8 Rh at 2.58 Å and 4 Ga at 2.85 Å [distorted cuboctahedron]", "Rh": "2 Cr at 2.58 Å, 4 Ga (2 at 2.58 and 2 at 2.75 Å), 2 Au at 2.75 Å and 4 Rh at 2.85 Å", "Au": "8 Rh at 2.75 Å and 4 Ga at 2.85 Å [cuboctahedron]", "Ga1": "8 Rh at 2.75 Å and 4 Au at 2.85 Å [cuboctahedron]", "Ga2": "8 Rh at 2.58 Å and 4 Cr at 2.85 Å [distorted cuboctahedron]"}, "lowest_mixture_of_other_formulas": [{"formula": "CrRh4Ga3", "space_group": "R-3m", "share_of_atoms": 0.667, "formation_energy_eV_per_atom": -0.633, "structure_is_by_analogy": true}, {"formula": "CrRh3", "space_group": "Pm-3m", "share_of_atoms": 0.167, "formation_energy_eV_per_atom": -0.155, "structure_is_from": "the Materials Project"}, {"formula": "Au", "share_of_atoms": 0.125}, {"formula": "Rh", "share_of_atoms": 0.042}], "energy_above_that_mixture_meV_per_atom": 57}, "notes_on_the_results": {"notes": ["The formation energy is relative to antiferromagnetic bcc Cr, fcc Rh, fcc Au and α-Ga."]}, "run_times": {"relaxation_and_ground_state": ["The learned potential PET-OMat, first guess at the structure, which DFT may not use (8 atoms): 11 s on 4 vCPUs (AMD EPYC).", "r²SCAN single point, 10 runs: from 9 s (8 atoms, 72 k-points, spin-polarised) to 30 s (8 atoms, 720 k-points, spin-polarised) on 4 vCPUs (AMD EPYC), summing to 3.0 min.", "r²SCAN single point, 3 runs (16 atoms, spin-polarised): from 14 s (192 k-points, light settings) to 16 s (392 k-points) on 16 vCPUs (AMD EPYC), summing to 46 s.", "r²SCAN relaxation, 2 runs (spin-polarised): 12 s (8 atoms, 384 k-points, 5 steps) and 19 s (16 atoms, 392 k-points, 4 steps) on 16 vCPUs (AMD EPYC).", "r²SCAN single point with band energies (16 atoms, 392 k-points, bands at 123 k-points, spin-polarised): 41 s on 16 vCPUs (AMD EPYC).", "r²SCAN single point with density of states (16 atoms, 147 k-points, 1,176-point k-mesh for the density of states, spin-polarised): 25 s on 16 vCPUs (AMD EPYC).", "r²SCAN+SOC single point with density of states (16 atoms, 147 k-points, 1,176-point k-mesh for the density of states): 84 s on 16 vCPUs (AMD EPYC).", "Together these used 73 vCPU-minutes."]}}